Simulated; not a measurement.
{"film": "amorphous As₂Se₃", "guest": "Ir", "charge": "+1", "method": "Plane-wave PAW DFT in our DFT code, at Γ, in fixed periodic cells with one added atom of the guest. Many starts were proposed by a learned potential, and r²SCAN found every structure here, with a cutoff of 330 eV, coarse grids and a held total spin. Energies are single points at those structures, with a free spin and the program's search for lower electronic states, in r²SCAN, r²SCAN+rVV10 and PBEsol at 570 eV, and in HSE06 and DD-PBE0 at 510 eV. (The cutoffs are smooth, and the program's warnings quote their upper ends, 10% higher.) Another method may prefer another site, spin or path than r²SCAN's. DD-PBE0 is PBE0 with 1/ε∞ of exact exchange, here 0.13. A full shell with a wide gap was tested for a magnetic state only in r²SCAN. There is no spin–orbit coupling, and no thermal or zero-point term. A cell's highest filled and lowest empty Kohn–Sham levels are given where they lie at the guest, shifted for its images, which can put them outside the gap.", "cells": "The film is modelled by 6 periodic cells, with no surface, which were chosen from 10 for a low energy and a wide gap. First a learned NEP potential quenched them from the melt at a median rate of about 0.5 K/ps under 0.3 GPa, and the learned PET-MAD-S 1.6 annealed those. r²SCAN, in an earlier build of our DFT code, then aged each by keeping whichever of over 100 local disturbances lowered it, and r²SCAN+rVV10 relaxed it to zero stress. This record uses 2 of them.", "check_against_measurements": "r²SCAN's barriers of Ag⁺ and Au⁺ are 33% and 23% under tracers' 0.89 and 1.15 eV in bulk glass (Süptitz and Willert, phys. stat. sol. (a), 1975). In the method's main check, which it missed, singly charged ions' barriers in SiO₂ and As₂Se₃ were about a quarter too low.", "known_errors": "Cells' barriers scatter by a median 21% of their mean. A missed chain leaves a barrier too high, and a missed site too low. Searched twice as hard from another seed, 11 barriers under 2.8 eV moved by a mean of 7% (37% at worst). Higher ones are usually too high: 11 moved by a mean of 12% (39% at worst), mostly downwards. The RPA, at r²SCAN's structures, differed from 113 full shells' barriers by a mean of 4%, and VASP's r²SCAN from 14 barriers by 1%. In cells four times as large, 9 barriers at charge +1 moved by a mean of 1.4%, and 3 other saddles weren't found again. Real films have rarer and deeper traps, and other defects, than a few small cells do.", "film_alone": {"atoms_in_a_cell": {"As": 42, "Se": 63}, "density_g_per_cm3": 4.47, "r²SCAN_permittivity_at_Γ_as_a_median_of_three_cells": {"static": 10.57, "optical": 7.47}, "gap_at_Γ_eV": {"r²SCAN": 1.52, "r²SCAN+rVV10": 1.5, "PBEsol": 1.23, "HSE06": 2.0, "DD-PBE0": 2.0}, "flaws_summed_over_these_cells": {"As with 4 bonds": 1, "Se with 3 bonds": 2, "Se with 1 bonds": 1}}, "definitions": "A cell's barrier is the highest top on the lowest chain of hops found that takes the guest from its lowest site to a site at least 10 Å away, and counts from the lowest site. The search, in r²SCAN, pulled the guest from the low sites in many directions, ran elastic bands between some of them, converged the saddles that mattered, and relaxed to both sides of each. The other methods were run only at the first site and r²SCAN's one or two highest tops, so they can miss their own highest. It's that atom's own barrier, with no field and no other defect. The charge is the whole cell's, and the barrier has no correction for its images. The film's strain energy is that of its atoms as they stand, with the guest taken away, over the untouched film. Its lasting change compares the last site with the first, each emptied and relaxed. Two of the film's atoms count as bonded up to 0.33 Å over their covalent radii's sum, unless both are Si, Ge, B or P and they share two or more N, O or C neighbours. A bond is listed as broken or made only if their distance also changes by over 0.5 Å, and a metal's contacts with metals, Si or Ge aren't listed.", "this_charge's_mean_energy_over_the_stablest_at_mid-gap_eV": {"r²SCAN": 0.4, "HSE06": 0.29}, "mean_barrier_eV": {"r²SCAN": 2.81, "r²SCAN+rVV10": 2.83, "PBEsol": 2.83, "HSE06": 3.12, "DD-PBE0": 2.85}, "methods_spread_percent_of_r²SCAN's": 11, "methods_agree_on_the_cells'_order": true, "rates": {"about": "log₁₀ of the rate a second of such a move, from each method's mean barrier, with an assumed prefactor of 10¹³ a second, no field, and the film and the charge unchanged. An error of 0.2 eV is 1.5 powers of ten at 400 °C.", "100 °C": {"r²SCAN": -25.0, "r²SCAN+rVV10": -25.2, "PBEsol": -25.2, "HSE06": -29.1, "DD-PBE0": -25.5, "r²SCAN's_slowest_and_fastest_cells": [-31.1, -18.7]}, "400 °C": {"r²SCAN": -8.0, "r²SCAN+rVV10": -8.2, "PBEsol": -8.2, "HSE06": -10.4, "DD-PBE0": -8.3, "r²SCAN's_slowest_and_fastest_cells": [-11.5, -4.6]}}, "by_cell": {"cell 1": {"search": "5 paths that a learned potential proposed, 390 pulls (142 of them drawing together atoms of the film that had lost a bond) and 13 bands met 355 sites and 42 converged saddles, in 26,404 force calls, of which the last 4,719 gained little or nothing.", "barrier_eV": {"r²SCAN": 2.35, "r²SCAN+rVV10": 2.38, "PBEsol": 2.2, "HSE06": 2.56, "DD-PBE0": 2.42}, "r²SCAN": {"lowest_site": {"film's_bonds_changed": {"broken": {"As–Se": 6}, "made": {"As–Se": 3, "As–As": 1}}, "neighbours_Å": "As 2.44, Se 2.44, Se 2.49, Se 2.52, Se 2.53, Se 2.59", "guest's_Bader_charge_e": 0.2, "cell's_moment_μB": 0, "film's_strain_energy_eV": 2.23, "atoms_within_3.6_Å_of_the_guest_xyz": "As 0.62 -0.51 2.30; Se -0.58 -2.36 -0.24; Se 2.34 -0.36 -0.76; Se -2.21 0.73 0.95; Se -0.42 0.52 -2.44; Se 0.81 2.46 -0.15; As 1.69 1.58 -2.27"}, "highest_top": {"distance_from_the_lowest_site_Å": 4.8, "film's_bonds_changed_since_then": {"broken": {"As–Se": 3, "As–As": 1}, "made": {"As–Se": 4}}, "neighbours_Å": "As 2.33, Se 2.35, As 2.44, Se 2.51", "guest's_Bader_charge_e": -0.05, "cell's_moment_μB": 0, "lowest_empty_level": {"over_the_film's_valence_edge_eV": 0.7, "share_on_the_guest": 0.36}, "film's_strain_energy_eV": 1.87, "atoms_within_3.6_Å_of_the_guest_xyz": "As -0.28 1.63 -1.65; Se -1.93 0.03 1.34; As -0.36 -2.01 -1.32; Se 0.91 -1.27 1.96; Se 2.00 1.51 -2.43; As 1.52 -3.17 0.59"}, "hops": [{"top_eV": 1.74, "neighbours_at_the_top_Å": "Se 2.33, Se 2.35, Se 2.35, Se 2.39", "next_site_eV": 0.23, "neighbours_there_Å": "As 2.39, Se 2.50, Se 2.51, Se 2.51, Se 2.54, Se 2.55", "guest_moves_Å": 3.5, "film's_largest_move_Å": 1.9, "lesser_sites_passed": 1}, {"top_eV": 2.34, "neighbours_at_the_top_Å": "As 2.32, Se 2.34, Se 2.43, As 2.47, As 2.95", "next_site_eV": 1.28, "neighbours_there_Å": "As 2.36, As 2.42, Se 2.47, Se 2.48, Se 2.52", "guest_moves_Å": 2.6, "film's_largest_move_Å": 2.8, "lesser_sites_passed": 10}, {"top_eV": 2.35, "neighbours_at_the_top_Å": "As 2.33, Se 2.35, As 2.44, Se 2.51", "next_site_eV": 1.26, "neighbours_there_Å": "As 2.41, Se 2.47, Se 2.49, As 2.51, Se 2.53, Se 2.58", "guest_moves_Å": 2.1, "film's_largest_move_Å": 2.1, "lesser_sites_passed": 8}, {"top_eV": 1.99, "neighbours_at_the_top_Å": "As 2.34, Se 2.39, Se 2.48, Se 2.59, As 2.63", "next_site_eV": 1.13, "neighbours_there_Å": "As 2.42, Se 2.44, As 2.45, Se 2.50, Se 2.55, Se 2.99", "guest_moves_Å": 1.3, "film's_largest_move_Å": 1.5, "lesser_sites_passed": 2}, {"top_eV": 2.13, "neighbours_at_the_top_Å": "Se 2.36, As 2.39, As 2.46, Se 2.63, Se 2.71, As 2.74", "next_site_eV": 1.39, "neighbours_there_Å": "As 2.34, Se 2.37, Se 2.38, Se 2.47, Se 2.65", "guest_moves_Å": 2.6, "film's_largest_move_Å": 1.6, "lesser_sites_passed": 6}, {"top_eV": 1.94, "top_is": "a site with next to no barrier beside it", "neighbours_at_the_top_Å": "Se 2.42, Se 2.43, As 2.44, As 2.59, Se 2.61", "next_site_eV": 1.94, "neighbours_there_Å": "Se 2.42, Se 2.43, As 2.44, As 2.59, Se 2.61", "guest_moves_Å": 1.3, "film's_largest_move_Å": 1.0, "lesser_sites_passed": 1}], "film's_bonds_changed_at_the_end": {"broken": {"As–Se": 4, "As–As": 1}, "made": {"As–Se": 6}}, "lasting_change_in_the_film_eV": -0.21}}, "cell 2": {"search": "335 pulls (139 of them drawing together atoms of the film that had lost a bond) and 16 bands met 331 sites and 16 converged saddles, in 25,005 force calls, of which the last 8,575 gained little or nothing.", "barrier_eV": {"r²SCAN": 3.27, "r²SCAN+rVV10": 3.27, "PBEsol": 3.45, "HSE06": 3.68, "DD-PBE0": 3.29}, "r²SCAN": {"lowest_site": {"film's_bonds_changed": {"broken": {"As–Se": 18}, "made": {"As–Se": 15, "As–As": 2, "Se–Se": 1}}, "neighbours_Å": "Se 2.44, Se 2.46, Se 2.47, Se 2.48, Se 2.51, Se 2.54", "guest's_Bader_charge_e": 0.26, "cell's_moment_μB": 0, "film's_strain_energy_eV": 2.09, "atoms_within_3.6_Å_of_the_guest_xyz": "Se -0.14 2.35 0.64; Se -1.58 0.72 -1.75; Se 1.87 0.43 -1.55; Se 1.64 -0.89 1.64; Se -1.91 -0.32 1.60; Se 0.10 -2.35 -0.96"}, "highest_top": {"distance_from_the_lowest_site_Å": 2.3, "film's_bonds_changed_since_then": {"broken": {"As–Se": 19, "As–As": 1, "Se–Se": 1}, "made": {"As–Se": 19}}, "neighbours_Å": "Se 2.28, Se 2.35, Se 2.41, Se 2.44", "guest's_Bader_charge_e": 0.17, "cell's_moment_μB": 0, "highest_filled_level": {"over_the_film's_valence_edge_eV": 0.02, "share_on_the_guest": 0.31}, "lowest_empty_level": {"over_the_film's_valence_edge_eV": 0.61, "share_on_the_guest": 0.35}, "film's_strain_energy_eV": 3.05, "atoms_within_3.6_Å_of_the_guest_xyz": "Se 1.92 0.87 -0.86; Se -1.80 1.51 -0.13; Se -1.54 -1.59 -0.95; Se 1.35 -1.22 1.62; As 3.37 0.12 1.01; Se -2.17 -1.11 2.60"}, "hops": [{"top_eV": 1.72, "top_is": "the highest point of a pull or a band, as no saddle converged", "neighbours_at_the_top_Å": "Se 2.47, Se 2.48, Se 2.48, Se 2.48, Se 2.51, Se 2.53", "next_site_eV": 0.07, "neighbours_there_Å": "Se 2.46, Se 2.47, Se 2.48, Se 2.50, Se 2.52, Se 2.54", "guest_moves_Å": 0.2, "film's_largest_move_Å": 2.1, "lesser_sites_passed": 1}, {"top_eV": 3.26, "top_is": "the highest point of a pull or a band, as no saddle converged", "neighbours_at_the_top_Å": "Se 2.44, Se 2.45, Se 2.45, Se 2.48, Se 2.50, Se 3.18", "next_site_eV": 1.67, "neighbours_there_Å": "Se 2.46, Se 2.46, Se 2.48, Se 2.50, Se 2.57, Se 2.57, As 3.17", "guest_moves_Å": 2.3, "film's_largest_move_Å": 3.0, "lesser_sites_passed": 8}, {"top_eV": 3.27, "neighbours_at_the_top_Å": "Se 2.28, Se 2.35, Se 2.41, Se 2.44", "next_site_eV": 0.72, "neighbours_there_Å": "As 2.41, Se 2.42, Se 2.44, Se 2.52, Se 2.57, Se 2.64", "guest_moves_Å": 8.1, "film's_largest_move_Å": 2.1, "lesser_sites_passed": 11}, {"top_eV": 2.37, "top_is": "the highest point of a pull or a band, as no saddle converged", "neighbours_at_the_top_Å": "As 2.32, Se 2.35, Se 2.37, Se 2.44", "next_site_eV": 0.77, "neighbours_there_Å": "As 2.40, Se 2.45, Se 2.47, Se 2.48, Se 2.54, Se 2.71", "guest_moves_Å": 0.9, "film's_largest_move_Å": 2.0}, {"top_eV": 2.91, "neighbours_at_the_top_Å": "Se 2.42, Se 2.42, Se 2.44, Se 2.44, Se 2.51", "next_site_eV": 1.1, "neighbours_there_Å": "Se 2.47, Se 2.47, Se 2.48, Se 2.49, Se 2.50, Se 2.52", "guest_moves_Å": 2.2, "film's_largest_move_Å": 1.4}, {"top_eV": 2.85, "neighbours_at_the_top_Å": "Se 2.30, Se 2.40, Se 2.41, Se 2.44, As 2.82", "next_site_eV": 1.71, "neighbours_there_Å": "Se 2.41, Se 2.42, As 2.46, Se 2.48, Se 2.49", "guest_moves_Å": 2.2, "film's_largest_move_Å": 2.8, "lesser_sites_passed": 1}], "film's_bonds_changed_at_the_end": {"broken": {"As–Se": 19, "As–As": 2, "Se–Se": 2}, "made": {"As–Se": 21, "Se–Se": 1}}, "lasting_change_in_the_film_eV": -0.01}}}, "doubts": ["Some of these results are doubtful; see the notes after them."], "notes_on_the_results": {"doubts": ["At the lowest site in cell 1, the guest binds to or undoes a flaw of the cell's own (As with 4 bonds, Se with 3 bonds), which may hold some of the charge, and may be rarer in a real film.", "In cell 1 the guest leaves the film damaged, so a lower way probably exists, which may be a collective one.", "At the lowest site in cell 2, the guest binds to or undoes a flaw of the cell's own (Se with 1 bonds), which may hold some of the charge, and may be rarer in a real film."]}, "run_times": ["further relaxations at one charge, in r²SCAN at the searches' cutoff, in our DFT code, 2 runs (106 atoms): 158 to 166 s each on one H100.", "a stretch of the search for hops, in r²SCAN, in our DFT code, with no result as it stopped with an error: 349 s on one H100.", "a stretch of the search for hops, in r²SCAN at the searches' cutoff, in our DFT code (106 atoms): 8,237 s on 16 vCPUs (AMD EPYC 9755).", "a stretch of the search for hops, in r²SCAN at the searches' cutoff, in our DFT code, 4 runs (106 atoms): 3 to 2,593 s each on one H100.", "searches for saddles and their ends with a learned potential, and not DFT, 4 runs (106 atoms): 478 to 924 s each on one shared H100.", "saddles from proposed paths, in r²SCAN at the searches' cutoff, in our DFT code (106 atoms): 183 s on one H100.", "single points in r²SCAN, with the search for lower states, in our DFT code, 8 runs (105 to 106 atoms): 320 to 4,135 s each on 8 vCPUs (AMD EPYC 9755, Intel Xeon 6975P-C, Intel Xeon Platinum 8488C).", "single points in r²SCAN, then r²SCAN+rVV10, then PBEsol, with the search for lower states, in our DFT code, 6 runs (106 atoms): 640 to 3,002 s each on 8 vCPUs (AMD EPYC 9755).", "single points in HSE06, then DD-PBE0, with the search for lower states, in our DFT code, 6 runs (106 atoms): 52 to 132 s each on one H100.", "relaxations of the film with the guest taken out, in r²SCAN at the searches' cutoff, in our DFT code, 2 runs (105 atoms): 295 to 427 s each on 4 vCPUs (AMD EPYC 9755)."]}